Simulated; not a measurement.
{"formula": "La3MgIr2", "space_group": "Ibam", "property": "Bader charges", "method": {"name": "r²SCAN, with Bader's analysis of the density", "program": "our DFT code", "known_error": "In our tests on over 100 crystals, our DFT code's and VASP's mean charges of an element differed by 0.01 e in the median, and by about 0.3 e at most, in perchlorates, where our DFT code's match a calculation with all the electrons."}, "notes": ["Sites are numbered by element in the order of the structure's list, and are given only where an element's atoms differ by 0.05 e or more.", "A Bader charge is not an oxidation state: in a salt it's usually smaller, and in an alloy it also counts how the atoms share the space.", "Our own script averages the atoms' charges, and gives any maximum of the density on a bond between two like atoms of a non-metal or metalloid to those atoms.", "Electrons between the atoms, as in an electride, count as an atom's unless the density has a maximum there.", "The values leave out spin–orbit coupling."], "structure": {"cell": {"a": 6.814, "b": 13.581, "c": 7.312}, "sites": [["La", "4a", 0, 0, 0.25], ["La", "8g", 0, 0.2771, 0.25], ["Mg", "4d", 0.5, 0, 0], ["Ir", "8j", 0.2176, 0.136, 0]], "relaxed_in": "r²SCAN", "starting_structure": "a calculated one from the Alexandria database"}, "values": {"mean_charges_e": {"La": 1.27, "Mg": 1.08, "Ir": -2.45}, "charges_of_unlike_sites_e": {"La1": 1.34, "La2": 1.24}, "mean_basin_volumes_Å3": {"La": 25.0, "Mg": 14.7, "Ir": 39.8}}, "ground_state": {"method": "r²SCAN", "program": "our DFT code", "energy_above_hull_meV_per_atom": 7, "magnetic_order": "none"}, "run_times": {"this_property": ["Our DFT code, r²SCAN single point with Bader charges (12 atoms, 256 k-points): 18 s on 16 vCPUs (AMD EPYC)."]}}